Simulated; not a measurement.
{"formula": "Y2Mo3O12", "space_group": "Pba2", "property": "effective masses", "method": {"name": "r²SCAN without spin–orbit coupling or phonons, as the bare bands' conductivity masses, averaged over each edge's carriers at 300 K", "program": "The DFT code and BoltzTraP2 26.3.1", "known_error": "We have no test on bands as narrow as its holes', whose masses depend strongly on the functional, and whose real carriers often hop as small polarons, while in our tests the electrons' masses of 12 semiconductors were 8% off HSE06's."}, "notes": ["A carrier's mass is the harmonic mean over directions.", "The distance to the next band is the least at one k-point, among the states within 0.1 eV of the edge.", "A density-of-states mass gives the effective density of states at 300 K, and can lie under the conductivity mass where a band isn't parabolic.", "Values are capped at 50 mₑ. A heavier mass is only rough, and the interpolation's noise can make it far too light.", "Coordinates of k are in the reciprocal axes of the conventional cell.", "The remaining notes are on the crystal's structure and ground state.", "A real form can lie above another if it is made at high pressure or temperature. DFT can also misrank two forms, as r²SCAN puts rutile above anatase, and hcp Co above bcc.", "In a wide-gap oxide of Ti, V, Nb, Ta, Mo or W, the gap in r²SCAN is typically 0 to 15% below the measured edge of absorption, by our tests."], "caution": "The crystal's structure or ground state is in some doubt; see the notes after the results.", "values": {"electron_mass_mₑ": 2.7, "electron_masses_by_direction_mₑ": {"along c": 1.9, "along a": 3.2, "along b": 3.4}, "electron_density_of_states_mass_mₑ": 2.5, "effective_density_of_conduction_states_at_300_K_per_cm3": 1e+20, "conduction_bottom_at": "Γ", "distance_to_the_next_conduction_band_eV": 0.03, "hole_mass_mₑ": "over 50", "hole_masses_by_direction_mₑ": {"along a": 36, "along b": "over 50", "along c": "over 50"}, "hole_density_of_states_mass_mₑ": 23, "effective_density_of_valence_states_at_300_K_per_cm3": 2.9e+21, "valence_top_at": "zone-boundary point k = (0, 0.5, 0)", "distance_to_the_next_valence_band_eV": 0.0}, "structure": {"cell": {"a": 10.319, "b": 10.353, "c": 10.601}, "sites": [["Y", "4c", 0.0067, 0.1876, 0], ["Y", "4c", 0.1878, 0.5038, 0.4744], ["Mo", "4c", 0.0026, 0.7937, 0.38], ["Mo", "4c", 0.205, 0.5119, 0.0936], ["Mo", "4c", 0.2422, 0.7563, 0.7368], ["O", "4c", 0.0065, 0.3726, 0.4284], ["O", "4c", 0.0224, 0.1951, 0.2166], ["O", "4c", 0.1188, 0.1168, 0.4566], ["O", "4c", 0.1141, 0.3854, 0.0278], ["O", "4c", 0.122, 0.8291, 0.8306], ["O", "4c", 0.1279, 0.9945, 0.0476], ["O", "4c", 0.1446, 0.1807, 0.837], ["O", "4c", 0.1546, 0.665, 0.0419], ["O", "4c", 0.1589, 0.8475, 0.4185], ["O", "4c", 0.1695, 0.6421, 0.6363], ["O", "4c", 0.1823, 0.3746, 0.6427], ["O", "4c", 0.1921, 0.5105, 0.2583]], "relaxed_in": "r²SCAN", "starting_structure": "a measured one from the Crystallography Open Database"}, "ground_state": {"method": "r²SCAN", "program": "dft", "energy_above_hull_meV_per_atom": 7, "magnetic_order": "none"}, "notes_on_the_results": {"notes": ["Holes, whose edge lies at the zone-boundary point k = (0, 0.5, 0): 36.4 mₑ along a, 55 along b and 200 along c, with a harmonic mean of 59. Their density-of-states mass, with all bands and valleys, is 23.5 mₑ. Two bands meet at the edge.", "The remaining notes are on the crystal's structure and ground state.", "The crystal lies 7 meV per atom above another structure of this formula, one built by analogy with a form of Sm₂Mo₃O₁₂, in space group C2/c."]}, "run_times": {"this_property": ["r²SCAN single point with band energies, 8 runs (68 atoms, 3×3×3 k-mesh): from 39 s (bands at 1 k-point) to 6.4 min (bands at 160 k-points) on 16 vCPUs (AMD EPYC), summing to 33 min.", "BoltzTraP2, band interpolation and Boltzmann transport (68 atoms, 27 bands, 240 irreducible k-points): 4 s on 4 vCPUs (AMD EPYC).", "Together these used 8.8 vCPU-hours."]}}